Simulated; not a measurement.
{"formula": "RbTl2Al3F12", "space_group": "R-3m", "property": "spin–orbit splittings at the band edges", "method": {"name": "r²SCAN with spin–orbit coupling", "program": "dft", "known_error": "In our tests on 11 semiconductors with no atom heavier than tellurium, r²SCAN's split-off energies were typically 5% under the measured ones (in Carrier and Wei, arXiv:cond-mat/0403409), while its gaps are usually too narrow, and its spin splittings have had only one test against measurement (Sakano et al., arXiv:1205.3005)."}, "notes": ["The bands, and so the gap, were made self-consistent with spin–orbit coupling, with no atom moved.", "The crystal has an inversion, which with time reversal keeps every level twofold, so no band's spins are split.", "Coordinates of k are in the reciprocal axes of the conventional cell.", "The remaining notes are on the crystal's structure and ground state.", "Without spin–orbit coupling, the gap in r²SCAN of a halide of Tl or Pb is typically about 10% too narrow.", "With spin–orbit coupling a gap in r²SCAN is usually too narrow, so it needn't be nearer the real one than the gap without."], "values": {"r²SCAN_gap_without_the_coupling_eV": 6.14, "r²SCAN_gap_with_the_coupling_eV": 5.82, "valence_top_at": "near k = (0.22, 0.22, 0)", "conduction_bottom_at": "near k = (0.33, 0.33, 0)", "valence_spin_splitting_meV": 0, "valence_spin_splitting_coefficient_α_eV_Å": 0, "conduction_spin_splitting_meV": 0, "conduction_spin_splitting_coefficient_α_eV_Å": 0}, "structure": {"cell": {"a": 7.055, "c": 18.29}, "sites": [["Rb", "3a", 0, 0, 0], ["Tl", "6c", 0, 0, 0.3676], ["Al", "9d", 0.5, 0, 0.5], ["F", "18h", 0.1232, 0.8768, 0.1524], ["F", "18h", 0.1402, 0.8598, 0.7388]], "relaxed_in": "r²SCAN", "starting_structure": "a calculated one from the Alexandria database"}, "ground_state": {"method": "r²SCAN", "program": "dft", "energy_above_hull_meV_per_atom": 14, "magnetic_order": "none"}, "notes_on_the_results": {"notes": ["Without the coupling, neither edge is a threefold level that lies clear of the other bands, so no split-off energy is given."]}, "run_times": {"this_property": ["r²SCAN+SOC single point with band energies (18 atoms, 50 k-points, with a search for the band edges over many further k-points): 14 s on 16 vCPUs (Intel Xeon)."]}}